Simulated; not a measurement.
{"formula": "Mn3Ni", "space_group": "P4/mmm", "property": "orbital make-up of the electronic states", "method": {"name": "r²SCAN, with Löwdin's projections of the states", "program": "our DFT code", "known_error": "In our tests on 61 crystals, our DFT code and VASP agreed within 0.05 eV on a centre and 1 point on a share nine times in ten, but another choice of orbitals often changes a share by 10 to 60% of itself, and typically moves a centre by 0.1 eV, or by 0.3 for an early metal's d and 0.7 for a metal's p."}, "notes": ["Our DFT code projects the states on free atoms' orbitals, made orthogonal by Löwdin's method, and our own script averages over energy, so counts and shares are approximate.", "A shell's centre is the mean energy of the middle 80% of its filled states, over all its element's atoms, and its marks are the means around their 10% and 90% points. Its count includes its share of the bonds, so a formally empty shell has one too.", "Energies are from the Fermi level, and states are counted down to −12 eV. A shell may have gaps between its marks, so its centre is a mean and needn't be a level. Weight in a distant band can pull a mark far out, and the centre too.", "Densities of states are of both spins, and are converged to about 5%, except beside narrow peaks and in dips. Those at the Fermi level are averaged over about 0.1 eV, so beside a steep edge they take in its tail.", "The rest of the states lies in shells that aren't named, such as most elements' outer s, or in no orbital, as between the atoms. Most metals' empty p shells aren't projected on, so their neighbours' counts and shares take in part of that weight.", "The remaining notes are on the crystal's structure and ground state.", "r²SCAN can give a metal moments that are too large, or that the real one lacks, and can choose the wrong order.", "r²SCAN's large moments on Mn made several metals' volumes over 5% too large in our tests."], "caution": "The crystal's structure or ground state is in some doubt; see the notes after the results.", "structure": {"cell": {"a": 2.954, "c": 6.195}, "sites": [["Mn", "1a", 0, 0, 0], ["Mn", "2h", 0.5, 0.5, 0.2652], ["Ni", "1b", 0, 0, 0.5]], "relaxed_in": "r²SCAN", "starting_structure": "a calculated one from the Alexandria database"}, "values": {"filled_shells": {"Mn 3d": {"electrons_per_atom": 5.6, "centre_eV": -3.42, "lower_mark_eV": -4.8, "upper_mark_eV": -1.6}, "Ni 3d": {"electrons_per_atom": 8.8, "centre_eV": -2.71, "lower_mark_eV": -4.4, "upper_mark_eV": -1.7}}, "states_at_the_fermi_level_per_eV_per_atom": 0.69, "mean_states_per_eV_per_atom_in_ranges_from_the_fermi_level": {"−1.5 to 0 eV": 0.46, "−0.3 to 0 eV": 0.54, "0 to 0.3 eV": 0.76, "0 to 1.5 eV": 1.1}, "shares_at_the_fermi_level_percent": {"Mn 3d": 46, "Ni 3d": 30, "the rest": 24}, "states_at_the_fermi_level_per_eV_per_atom_of_its_element": {"Mn 3d": 0.42, "Ni 3d": 0.82}}, "ground_state": {"method": "r²SCAN", "program": "our DFT code", "energy_above_hull_meV_per_atom": 7, "magnetic_order": "ferrimagnetic"}, "notes_on_the_results": {"notes": ["Within 1.5 eV of the Fermi level the density of states, per eV and atom and averaged over about 0.1 eV, is highest (1.43) at the upper end of that range. Within 1.5 eV of the Fermi level it is lowest (0.32) at −1.25 eV.", "The remaining notes are on the crystal's structure and ground state.", "The crystal's relaxation moved far from the starting structure.", "The crystal's relaxation began in space group Pmmm with 4 atoms in the primitive cell, and ended within 0.03 Å of the higher symmetry of space group P4/mmm."]}, "run_times": {"this_property": ["Our DFT code, r²SCAN single point with density of states (4 atoms, 864 k-points, 5,324-point k-mesh for the density of states, spin-polarised): 66 s on 16 vCPUs (Intel Xeon)."]}}